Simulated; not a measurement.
{"step": "CCCC* → 2 C2*", "face": "MnP-type RhSi(011)", "about": "Part of a survey of atoms and small clusters of C, B, Si and P, some with N or O, which a precursor or co-reactant might leave in the thermal atomic layer deposition of RhSi on itself. The slab was cut from the crystal at rev-vdW-DF2's lattice (a = 5.570, b = 3.107, c = 6.393 Å), and is 7.0 Å thick, with its lowest 50% of atoms held and Si outermost. In rev-vdW-DF2 it had the lowest surface energy of 38 endings of 9 low-index faces that aren't polar, each in its smallest cell, at chemical potentials midway between those of the film's equilibria with its two neighbouring solids. In rev-vdW-DF2's tests of this slab with Cl, CO and an adatom, a finer k-mesh than the energies' moved an energy of adsorption by up to 0.02 eV (1.2%), and more held layers by 0.05 eV (3.8%), where the percentages are of those energies' mean size. The film is taken to be this form of the crystal, though it may grow in another, or be amorphous.", "method": "Plane-wave PAW DFT in our DFT code. rev-vdW-DF2 made the structures and vibrations, from starts that learned potentials proposed, and r²SCAN+rVV10, optB88-vdW and RPBE are single points on those structures. optB88-vdW is close kin to rev-vdW-DF2, so their agreement shows little, and RPBE has no dispersion, so it binds large fragments too weakly. A star marks what is adsorbed. Each fragment is alone in its cell on a clean face, where a film that grows is crowded and rough. Energies are electronic, with no zero-point energy unless they say so. The slab is Rh48Si48, with its lowest 48 atoms held, in a cell of 1.58 nm² by 22.5 Å, with a dipole correction. Its k-mesh is 2×2 shifted for structures and 2×2 shifted for energies, which are extrapolated from a Gaussian smearing of 0.2 eV. Each energy had a search for lower electronic states. rev-vdW-DF2's also tested for a magnet, and the other methods have spin only where it found one. Wavenumbers are with the slab held still, so by the reduced mass the stretch of a bond to one of its atoms is too low, by up to about half where that atom is much the lighter. Reactants and products are each at their lowest found, and apart, from runs that aren't among those timed here. Atoms count as bonded within 1.22 times the sum of their covalent radii plus 0.1 Å, and hollows of different stacking aren't told apart.", "search": "The learned potential PET-MAD began 18 scans and 40 guesses with the bonds half made, and refined the lowest, which it also tried at 24 other places. Another learned potential climbed from 32 copies of the lowest tops. DFT tried 2 of the lowest paths, and a lower one may exist. Moves between sites and conformers are taken to be faster than the step. One calculator jumped between all these structures, which is the likely cause of any warning on its trajectory's energy.", "known_errors": ["Against 15 barriers of small molecules on Ru, Rh, Ir and NiAl, derived from measurements (three are those of functionals that match molecular beams, one of them RPBE), the mean absolute error was 0.41 eV (46% of the mean size) in rev-vdW-DF2, 0.50 (55%) in r²SCAN+rVV10, 0.35 (39%) in optB88-vdW and 0.16 (18%) in RPBE. On average rev-vdW-DF2 put the 7 from the gas 0.56 eV (77%) too low, the 5 splittings on the surface 0.29 eV (31%) too low and the 3 recombinations 0.28 eV (22%) too high. In rev-vdW-DF2, 29 differences between them of over 0.2 eV (0.87 on average) were 58% off, and 86% had the right sign. So rev-vdW-DF2 missed our pass mark (0.2 eV and 25%, with differences under 50% off and 85% right in sign). RPBE met it. Trends between faces are barely tested. No measured case had a halogen, a precursor or a large ligand, or was on Mo or a silicide.", "No measured case had B, Si, P, a bare cluster or a C–C scission, and the error in an energy of formation grows with each atom.", "A random 162 steps were searched again on PET-MAD alone, about three times as hard and from another seed. In rev-vdW-DF2 its top was over 0.1 eV lower (about 14% of a typical barrier) in 24, and that much higher in 11. Only 10 of the lower ones were converged saddles that lead to the products, and those were at most 0.5 eV lower.", "As a test of the program alone, VASP made r²SCAN+rVV10 single points on the same structures for 1099 steps of smaller fragments without spin. Its barriers differed from our DFT code's by a mean 0.004 eV (0.6% of their mean size), and by at most 0.03."], "outcome": "The top is a saddle that was converged on DFT's forces, with a negative curvature along its mode. DFT relaxations from its two sides gave the structures before and after it. Those could stop at 0.05 eV/Å, so either may be a shelf and no true minimum.", "top_above_the_reactants_eV": {"rev-vdW-DF2": 2.12, "r²SCAN+rVV10": 2.24, "optB88-vdW": 2.27, "RPBE": 2.31, "range": "0.19 eV, 9% of their mean size (0.15 eV without RPBE)"}, "reaction_energy_eV": {"rev-vdW-DF2": 0.84, "r²SCAN+rVV10": 0.62, "optB88-vdW": 0.97, "RPBE": 0.87, "range": "0.35 eV, 42% of their mean size (0.35 eV without RPBE)", "signs": "agree"}, "rates": {"about": "By transition-state theory, at kT/h over the highest in free energy of the top and the two sides, with no tunnelling, diffusion or count of equivalent paths. Where two fragments meet, a constant is per site, and is to be multiplied by both coverages. The adsorbate's atoms vibrate harmonically on a rigid slab, with imaginary modes and those under 50 cm⁻¹ raised to that, which understates the entropy of what is loosely bound.", "°C": [200, 300, 400], "forward": {"rev-vdW-DF2_zero_point_change_to_the_top_eV": -0.08, "rev-vdW-DF2_prefactor_over_the_top_at_300_°C_per_s": "2.2e+12", "log10_rate_constant_per_s": {"rev-vdW-DF2": [-9.4, -5.6, -2.9], "r²SCAN+rVV10": [-10.7, -6.7, -3.8], "optB88-vdW": [-11.0, -6.9, -4.0], "RPBE": [-11.4, -7.2, -4.3], "range": [2.0, 1.6, 1.4], "range_without_RPBE": [1.6, 1.3, 1.1]}}, "backward": {"rev-vdW-DF2_zero_point_change_to_the_top_eV": -0.04, "rev-vdW-DF2_prefactor_over_the_top_at_300_°C_per_s": "4.8e+12", "log10_rate_constant_per_s": {"rev-vdW-DF2": [-0.6, 1.7, 3.4], "r²SCAN+rVV10": [-4.3, -1.3, 0.8], "optB88-vdW": [-0.9, 1.5, 3.2], "RPBE": [-2.2, 0.4, 2.2], "range": [3.7, 3.0, 2.6], "range_without_RPBE": [3.7, 3.0, 2.6]}}}, "in_rev-vdW-DF2": {"apart": {"CCCC*": "C to 1 Rh and 1 Si; C to 1 Si", "C2*": "C to 2 Rh and 1 Si (×2)"}, "along_the_path": {"before": {"eV_against_the_top_on_the_structures_mesh": -1.45, "parting_C2–C3_Å": 1.43, "bonded": "C to 2 Rh and 2 Si; C to 1 Rh and 1 Si (×2); C to 1 Rh"}, "top": {"eV_against_the_top_on_the_structures_mesh": 0.0, "parting_C2–C3_Å": 2.22, "bonded": "C to 2 Rh and 1 Si; C to 1 Rh and 1 Si (×2); C to 2 Rh"}, "after": {"eV_against_the_top_on_the_structures_mesh": -0.84, "parting_C2–C3_Å": 3.33, "bonded": "C to 2 Rh and 1 Si (×2); C to 2 Rh; C to 1 Rh and 1 Si"}}, "at_the_top": {"bonds_to_the_slab_Å": {"C1–Si(s)": [1.79], "C1–Rh(s)": [2.19, 2.3], "C2–Si(s)": [1.87], "C2–Rh(s)": [2.19], "C3–Rh(s)": [2.06, 2.42], "C4–Si(s)": [1.87], "C4–Rh(s)": [2.33]}, "own_bonds_Å": {"C1–C2": 1.36, "C3–C4": 1.28}, "bader_charge_e": -2.64, "bader_charges_e": {"C1": -0.95, "C2": -0.67, "C3": -0.25, "C4": -0.78}, "work_function_eV": {"clean": 4.84, "with_it": 5.01}, "d_band_centre_of_the_bonded_atoms_when_clean_eV": -2.06, "largest_move_of_a_slab_atom_Å": 0.38, "wavenumbers_cm-1": "314i 209 225 295 347 371 391 482 526 597 1324 1662", "structure_Å": "C1 0.00 0.00 1.06; C2 1.30 0.29 1.37; C3 2.54 -1.52 1.07; C4 3.28 -2.55 1.27; Rh(s) -0.44 1.16 -0.75; Rh(s) 1.45 -0.81 -0.52; Si(s) -0.93 -1.29 0.23; Si(s) 1.87 1.68 0.25; Rh(s) 4.10 -1.76 -0.76; Si(s) 3.85 -4.03 0.28"}}, "run_times": ["a search for a fragment's poses with the learned potential PET-MAD (100 atoms): 629 s on 16 vCPUs (Intel Xeon).", "a search for a step's saddles with the learned potential PET-MAD (100 atoms): 796 s on 16 vCPUs (Intel Xeon).", "rev-vdW-DF2 search for a saddle and its ends in our DFT code, with the learned potential PET-MAD choosing the steps (100 atoms): 812 s on 16 vCPUs (AMD EPYC).", "rev-vdW-DF2 relaxation of a slab in our DFT code (96 atoms): 34 s on 16 vCPUs (AMD EPYC).", "rev-vdW-DF2 single point on a slab in our DFT code, with a search for lower electronic states, 3 runs (96 to 100 atoms): 20 to 429 s each on 16 vCPUs (AMD EPYC, Intel Xeon).", "r²SCAN+rVV10 single point on a slab in our DFT code, with a search for lower electronic states, 2 runs (96 to 100 atoms): 98 to 231 s each on 16 vCPUs (AMD EPYC, Intel Xeon).", "optB88-vdW single point on a slab in our DFT code, with a search for lower electronic states, 2 runs (96 to 100 atoms): 34 to 39 s each on 16 vCPUs (AMD EPYC).", "RPBE single point on a slab in our DFT code, with a search for lower electronic states, 2 runs (96 to 100 atoms): 19 to 57 s each on 16 vCPUs (AMD EPYC, Intel Xeon).", "searches for saddles and their ends with a learned potential, and not DFT (100 atoms): 9 s on one shared H100.", "rev-vdW-DF2 force constants of an adsorbate by finite differences in our DFT code (100 atoms): 439 s on 16 vCPUs (AMD EPYC)."]}